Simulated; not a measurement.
{"formula": "PdCuAu2", "space_group": "P4/mmm", "property": "electric field gradients and quadrupole couplings", "method": {"name": "r²SCAN", "program": "our DFT code", "known_error": "These runs use's own PAW data, which differ from the ground state's."}, "notes": ["The gradients are for atoms at rest. Vzz is the tensor's principal value of largest size. A coupling is the size of eQVzz/h, for the isotope's tabulated quadrupole moment Q (Stone, IAEA, INDC(NDS)-0833, 2021).", "Spin–orbit coupling is left out, which can move the gradients at and beside Au. In our tests it moved some heavy elements' by next to nothing, and Bi's in Bi₂Se₃ by over half."], "caution": "Some of these results are doubtful; see the notes after them.", "structure": {"cell": {"a": 2.933, "c": 7.132}, "sites": [["Pd", "1a", 0, 0, 0], ["Cu", "1b", 0, 0, 0.5], ["Au", "2h", 0.5, 0.5, 0.2669]], "relaxed_in": "r²SCAN", "starting_structure": "a calculated one from the Alexandria database"}, "values": {"sites": {"Pd": {"Vzz_1e21_V_per_m2": 0.72, "asymmetry": 0.0, "isotope": "105Pd", "quadrupole_coupling_size_MHz": 11.4, "highest_NQR_line_MHz": 3.43}, "Cu": {"Vzz_1e21_V_per_m2": -0.75, "asymmetry": 0.0, "isotope": "63Cu", "quadrupole_coupling_size_MHz": 3.98, "highest_NQR_line_MHz": 1.99}, "Au": {"Vzz_1e21_V_per_m2": 2.47, "asymmetry": 0.0, "Vzz_axis": "along c", "isotope": "197Au", "quadrupole_coupling_size_MHz": 32.7, "highest_NQR_line_MHz": 16.3}}}, "ground_state": {"method": "r²SCAN", "program": "our DFT code", "energy_above_hull_meV_per_atom": 13, "magnetic_order": "none"}, "notes_on_the_results": {"notes": ["At Au, a coarser mesh of k-points changes the gradient by 6%.", "By Löwdin's projections in our DFT code, Au's d orbitals hold 9.76 electrons, and dxy + dx²−y² − (dxz + dyz)/2 − dz² is 0.00, with z along the axis of Vzz. These counts move charge from anions to cations, so they compare only between sites with like neighbours, and to about 0.03 electron. A positive imbalance makes Vzz more positive, but uneven p orbitals, which aren't counted, often outweigh it.", "The gradient at Pd is what is left of large parts that cancel. In our repeats of gradients over 0.3 × 10²¹ V/m² that passed our other checks, our DFT code's and VASP's sizes differed by over a quarter at 3 of 36 sites of Pd.", "The gradient at Au is less sure than the known error says. Those of linear gold(I) were 11 to 38% too small, and those of square-planar gold(III) up to 1.9 mm/s off, most of all where the measured one is near zero.", "At Pd and Cu, a coarser mesh of k-points may change the gradient by up to a quarter, or by 0.04 × 10²¹ V/m² where it is small."]}, "run_times": {"this_property": ["Our DFT code, r²SCAN single point with electric field gradients (4 atoms, 15,884 k-points): 1.8 min on 4 vCPUs (Intel Xeon).", "Our DFT code, r²SCAN single point with electric field gradients on a coarser k-mesh as a check (4 atoms, 6,272 k-points): 26 s on 4 vCPUs (Intel Xeon).", "Our DFT code, r²SCAN single point (4 atoms, 3,468 k-points): 40 s on 4 vCPUs (Intel Xeon).", "Together these used 12 vCPU-minutes."]}}